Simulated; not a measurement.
{"formula": "La2WO6", "space_group": "P2_1/c", "property": "band gap under pressure", "method": {"name": "r²SCAN, from cells of slightly less and more volume with the shape and atoms relaxed, at 0 K", "program": "dft", "known_error": "In our tests of r²SCAN on nine mostly stiff crystals without moments, the gap's dE/d ln V was on average 1.0 eV from the measured one and its dE/dP 7 meV per GPa, though a soft crystal's error per GPa can be many times that."}, "notes": ["The slopes leave out spin–orbit coupling, which can change them.", "The remaining notes are on the crystal's structure and ground state.", "In a wide-gap oxide of Ti, V, Nb, Ta, Mo or W, the gap in r²SCAN is typically 0 to 15% below the measured edge of absorption, by our tests."], "structure": {"cell": {"a": 5.6, "b": 6.224, "c": 9.266, "beta": 121.77}, "sites": [["La", "4e", 0.2873, 0.0818, 0.7529], ["W", "2a", 0, 0, 0], ["O", "4e", 0.084, 0.0656, 0.2234], ["O", "4e", 0.216, 0.7386, 0.0808], ["O", "4e", 0.3331, 0.1518, 0.0477]], "relaxed_in": "r²SCAN", "starting_structure": "a calculated one from the Alexandria database"}, "values": {"gap_slope_with_pressure_meV_per_GPa": -51.6, "gap_slope_with_log_volume_eV": 2.92, "least_direct_gap_slope_with_log_volume_eV": 1.48, "hydrostatic_bulk_modulus_GPa": 56.6}, "ground_state": {"method": "r²SCAN", "program": "dft", "energy_above_hull_meV_per_atom": 61, "band_gap_eV": 3.5, "band_gap_with_spin_orbit_eV": 3.45, "magnetic_order": "none"}, "notes_on_the_results": {"notes": ["With 2% less and more volume (steps of 0.02 in ln V), and the shape and atoms relaxed, the pressure changes by +1.32 and −0.94 GPa, which is a bulk modulus of 56.6 GPa. Each 1% of volume changes a by 0.34%, b by −0.17% and c by 0.68%, and the angles too.", "The r²SCAN gap changes by −57 meV when squeezed and by +60 meV when stretched, so dE/d ln V is 2.92 eV and dE/dP is −51.6 meV per GPa.", "The least direct gap changes by −29 meV when squeezed and by +30 meV when stretched, so its dE/d ln V is 1.48 eV and its dE/dP is −26.2 meV per GPa.", "The remaining notes are on the crystal's structure and ground state.", "The crystal lies 61 meV per atom above another structure of this formula, one from the Materials Project in space group P2_12_12_1."]}, "run_times": {"this_property": ["r²SCAN relaxation in a fixed cell, 9 runs (18 atoms, 140 k-points): from 11 s (3 steps) to 23 s (5 steps) on 16 vCPUs (AMD EPYC), summing to 2.8 min.", "r²SCAN single point with band energies, 3 runs (18 atoms, 36 k-points): from 8 s to 10 s (both of those: bands at 60 k-points) on 16 vCPUs (AMD EPYC), summing to 27 s.", "Together these used 51 vCPU-minutes."]}}